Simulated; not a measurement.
{"formula": "Rb2PuAs2O6", "space_group": "P-3m1", "property": "Bader charges", "method": {"name": "r²SCAN+U (U = 1 eV on Pu), with Bader's analysis of the density", "program": "our DFT code", "known_error": "In our tests on over 100 crystals, our DFT code's and VASP's mean charges of an element differed by 0.01 e in the median, and by about 0.3 e at most, in perchlorates, where our DFT code's match a calculation with all the electrons."}, "notes": ["A Bader charge is not an oxidation state: in a salt it's usually smaller, and in an alloy it also counts how the atoms share the space.", "Our own script averages the atoms' charges, and gives any maximum of the density on a bond between two like atoms of a non-metal or metalloid to those atoms.", "The values leave out spin–orbit coupling.", "The remaining notes are on the crystal's structure and ground state.", "r²SCAN+U can choose the wrong magnetic order, or give one to a crystal that really has none.", "With a U, an order of the f orbitals can distort a crystal far more than it really does."], "caution": "The crystal's structure or ground state is in some doubt; see the notes after the results.", "values": {"mean_charges_e": {"Rb": 0.85, "Pu": 2.56, "As": 1.72, "O": -1.28}, "mean_basin_volumes_Å3": {"Rb": 25.3, "Pu": 16.4, "As": 22.1, "O": 16.3}}, "structure": {"cell": {"a": 5.985, "c": 7.34}, "sites": [["Rb", "2d", "1/3", "2/3", 0.2063], ["Pu", "1a", 0, 0, 0], ["As", "2d", "1/3", "2/3", 0.7256], ["O", "6i", 0.1817, 0.8183, 0.8353]], "relaxed_in": "r²SCAN+U (U = 1 eV on Pu)", "starting_structure": "a calculated one from the Alexandria database"}, "ground_state": {"method": "r²SCAN+U", "program": "our DFT code", "energy_above_hull_meV_per_atom": 54, "magnetic_order": "antiferromagnetic"}, "notes_on_the_results": {"notes": ["The basins leave out 8% of the cell, where the density is under 0.001 electrons per bohr³.", "The remaining notes are on the crystal's structure and ground state.", "The crystal's relaxation began in space group C2/m with 11 atoms in the primitive cell, and ended within 0.03 Å of the higher symmetry of space group P-3m1.", "The ground state's moments on plutonium are the spins alone, without the orbital moments that spin–orbit coupling brings. The real moments on plutonium, and their order, may be quite different, or they may vanish.", "An order of the f orbitals strains the crystal by up to 0.3% and shifts atoms by up to 0.02 Å, which is averaged out in the structure that is given."]}, "run_times": {"this_property": ["Our DFT code, r²SCAN+U single point with Bader charges (22 atoms, 108 k-points, spin-polarised): 2.1 min on 16 vCPUs (Intel Xeon)."]}}